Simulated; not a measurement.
{"formula": "Zr3TcZn2", "space_group": "P4/mmm", "property": "plasma frequency and Fermi velocity", "method": {"name": "r²SCAN", "program": "The DFT code and BoltzTraP2 26.3.1", "known_error": "In our tests on 28 metals, its plasma frequencies missed the measured ones by 13% in the median and were mostly too high, most of all in the magnets Fe and FeSn, at 1.7 and 2.6 times the measured."}, "notes": ["BoltzTraP2 interpolated the bands from 459 irreducible k-points. The sums over the Fermi surface are at 300 K, without spin–orbit coupling. The plasma frequency is Drude's, unscreened. All electrons are taken to have one mean free path λ, which isn't calculated. Correlations that make electrons heavier are left out."], "values": {"plasma_frequency_eV": 3.38, "rms_fermi_velocity_1e5_m_per_s": 3.79, "resistivity_times_mean_free_path_1e-16_ohm_m2": 17.5, "lowest_plasma_frequency_eV": 2.19, "highest_plasma_frequency_eV": 3.83, "resistivity_times_mean_free_path_along_best_axis_1e-16_ohm_m2": 13.9, "resistivity_times_mean_free_path_along_worst_axis_1e-16_ohm_m2": 36.1}, "structure": {"cell": {"a": 3.337, "c": 9.806}, "sites": [["Zr", "1a", 0, 0, 0], ["Zr", "2g", 0, 0, 0.3411], ["Tc", "1d", 0.5, 0.5, 0.5], ["Zn", "2h", 0.5, 0.5, 0.169]], "relaxed_in": "r²SCAN", "starting_structure": "a calculated one from the Open Quantum Materials Database"}, "ground_state": {"method": "r²SCAN", "program": "dft", "energy_above_hull_meV_per_atom": 0, "magnetic_order": "none"}, "notes_on_the_results": {"notes": ["The plasma frequency is 3.83 eV in the ab plane and 2.19 along c, with a root mean square of 3.38. On their own k-mesh, these sums have 0.55 states per eV and atom at the Fermi level.", "The resistivity times λ is 13.9 × 10⁻¹⁶ Ω m² in the ab plane and 36.1 along c, with a harmonic mean of 17.5."]}, "run_times": {"this_property": ["r²SCAN single point with band energies, 4 runs (6 atoms, 392 k-points): from 6 s (bands at 84 k-points) to 11 s (bands at 320 k-points) on 4 vCPUs (AMD EPYC), summing to 36 s.", "r²SCAN single point with band energies (6 atoms, 392 k-points, bands at 459 k-points): 5 s on 16 vCPUs (AMD EPYC).", "BoltzTraP2, band interpolation and Boltzmann transport, 3 runs (6 atoms, 4 bands): from 4 s (84 irreducible k-points) to 4 s (459 irreducible k-points) on 4 vCPUs (AMD EPYC), summing to 12 s.", "Together these used 4.5 vCPU-minutes."]}}